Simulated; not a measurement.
{"formula": "KNb3O6(SeO3)2", "space_group": "Pbcm", "property": "refractive index and optical absorption", "method": {"name": "r²SCAN by independent particles, moved to HSE06's gap, without excitons, local fields, phonons or spin–orbit coupling", "program": "dft", "known_error": "In our tests on 54 crystals with direct gaps over 1.2 eV, it missed the refractive index measured below the gap by 3% on average, while Abbe numbers were about a quarter too high, and absorption near the edge was often only half the measured."}, "notes": ["The onsets share the error of HSE06's gap. In our tests on 25 oxides of early transition metals to which it gave 2 to 4 eV, HSE06 missed the measured gap, mostly an edge of absorption, by 0.4 eV on average, and was usually too wide.", "Coordinates of k are in the reciprocal axes of the conventional cell.", "The remaining notes are on the crystal's structure and ground state.", "The gap in r²SCAN is typically 20 to 30% too narrow, by our tests."], "structure": {"cell": {"a": 3.981, "b": 14.912, "c": 17.287}, "sites": [["K", "4d", 0.2071, 0.0685, 0.25], ["Nb", "4d", 0.2631, 0.7894, 0.25], ["Nb", "8e", 0.2584, 0.6482, 0.0669], ["Se", "8e", 0.4104, 0.0817, 0.6013], ["O", "4c", 0.6859, 0.25, 0], ["O", "4d", 0.1904, 0.2977, 0.25], ["O", "8e", 0.1916, 0.1419, 0.0675], ["O", "8e", 0.3037, 0.5669, 0.5289], ["O", "8e", 0.3071, 0.6039, 0.673], ["O", "8e", 0.3134, 0.7034, 0.168], ["O", "8e", 0.3204, 0.5259, 0.128]], "relaxed_in": "r²SCAN", "starting_structure": "a calculated one from the Materials Project"}, "values": {"refractive_index_at_long_wavelengths": 2.04, "electronic_permittivity": 4.18, "refractive_index_at_589_nm": 2.11, "refractive_index_at_589_nm_by_polarisation": {"along a": 2.12, "along b": 2.04, "along c": 2.15}, "birefringence_at_long_wavelengths": 0.099, "birefringence_at_589_nm": 0.112, "abbe_number": 24, "onset_of_direct_absorption_at_1_per_μm_eV": 4.11, "onset_above_band_gap_eV": 0.29, "onset_of_direct_absorption_at_10_per_μm_eV": 4.71, "direct_absorption_at_589_nm_per_μm": 0, "efficiency_of_an_ideal_solar_cell_0.5_μm_thick_by_direct_absorption_percent": 0.0}, "ground_state": {"method": "r²SCAN", "program": "dft", "energy_above_hull_meV_per_atom": 0, "magnetic_order": "none"}, "notes_on_the_results": {"notes": ["Every transition is moved up by 0.97 eV, which makes the least direct gap 3.91 eV, as in HSE06. The band gap in HSE06 is 3.82 eV, and without phonons nothing is absorbed between the two.", "The transition across r²SCAN's least direct gap, at the zone-boundary point k = (0.5, 0, 0), is weak: its Kane energy 2|p|²/m is 0.02 eV, as a mean over polarisations (0.07 along a, 0.00 along b and 0.00 along c). That is summed over the 3 transitions within about 0.03 eV of the lowest. The first transition at that point whose mean Kane energy is 1 eV or more lies 0.91 eV higher.", "Some polarisation reaches 1 per μm at 4.08 eV, and at 4.35 eV all of them do, a spread of 0.28 eV. By axis, it is first reached at 4.35 eV along a, 4.08 eV along b and 4.19 eV along c.", "Up to 11 eV, the mean ε₂, smoothed by 0.1 eV, has peaks of 6.8 at 6.5 eV and 3.8 at 9.7 eV."]}, "run_times": {"this_property": ["HSE06 single point with band energies (72 atoms, 6 k-points, bands at 6 k-points): 1.7 min on 32 vCPUs (Intel Xeon).", "r²SCAN single point with independent-particle optics (72 atoms, 16 k-points, 4-point k-mesh for the optics, 581 bands, k·p interpolation between the k-points): 92 s on 16 vCPUs (AMD EPYC).", "r²SCAN single point with independent-particle optics (72 atoms, 16 k-points, 1 k-point for the optics, 173 empty bands): 59 s on 16 vCPUs (AMD EPYC).", "Together these used 94 vCPU-minutes."]}}